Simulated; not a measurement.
{"material": "amorphous SiO₂/largely crystalline HfO₂ with an oxide layer of 50% Ta and 50% Y", "family": "dipole layers between amorphous silica and largely crystalline hafnia", "design": {"dopant": "Y", "codopant": "Ta", "share": 50}, "added_cations_1e14_per_cm2": {"Ta": 3.63, "Y": 3.63}, "method": "Learned potentials made this structure. NEP89 quenched the two films, and PET-MAD relaxed them, and then, with every mass set to 25 u, melted the middle of the stack at 5000 K, held it at 3200 K for 4.5 ps, cooled it to 1400 K in 9 ps and then to 100 K, and relaxed it. r²SCAN at 500 eV (PAW, Γ point, dipole correction) then relaxed it for up to 12 steps, towards 0.12 eV/Å. Atoms tagged 0 stayed where the potentials put them, and those tagged 2 moved as one body. The undoped stacks' and crystalline oxides' values were calculated beforehand in the DFT code, with the same PAW files. A threshold shift is the vacuum step of a blank, which is the same stack with a layer of HfO₂, less this stack's.", "check_against_measurements": "This method missed its check: for six elements, differences between mean shifts were 0.32 V off, where 0.25 was allowed and predicting no change gives 0.44. That supports a large change's direction, and not its size. The other quantities are unchecked. Measured with Y alone, in other stacks: −0.14 V for 0.1 nm of its oxide, and −0.22 V for 0.7 nm (Zheng et al., IEEE Transactions on Electron Devices, 2022).", "limits": "There is no silicon channel, gate metal or fixed charge, and the layer was put at the interface by hand. The potentials have no explicit long-range electrostatics. PET-MAD's energies favour large dipoles more than r²SCAN's do, so it probably exaggerates differences between layers. The slab's free faces can set its gap. The melt's height is fixed by an assumed volume for each oxide, which the added thickness mostly repeats.", "note": "This is one small glass. Its step scatters from glass to glass by 0.6 to 1.2 V, depending on the layer, so only the mean of many is a prediction. A state's shares are as the DFT code divides it among the atoms, and another division would give other shares.", "zero_of_the_shifts": "The blank only adds HfO₂ to HfO₂, which should shift nothing, yet its vacuum step lies 0.26 ± 0.05 V from that of the stack with no layer, for an unknown cause. So the zero of these shifts is unsure by about that much, and those from the blank were mostly more negative than the measured ones. This layer's mean shift is negative from the blank and positive from the stack with no layer, so the calculation doesn't show which way it moves a threshold.", "threshold_shift_of_all_cells_V": {"mean": -0.255, "standard_error": 0.076, "cells": 125, "mean_from_the_stack_with_no_layer": 0.014}, "r2SCAN": {"vacuum_step_hafnia_less_silica_eV": -2.683, "slab_gap_eV": 3.039, "highest_filled_state_shares": {"O": 0.95, "Si": 0.03, "Hf": 0.0, "Ta": 0.0, "Y": 0.02}, "lowest_empty_state_shares": {"O": 0.33, "Si": 0.0, "Hf": 0.09, "Ta": 0.56, "Y": 0.01}, "threshold_shift_V": 1.667, "largest_force_left_eV_per_angstrom": 0.049, "dopants": {"Ta": {"effective_coordination_number": 5.0, "oxygen_bond_angstrom": 1.945, "share_of_its_oxygens_on_Si": 0.29, "share_of_its_oxygens_on_Hf": 0.62}, "Y": {"effective_coordination_number": 5.08, "oxygen_bond_angstrom": 2.241, "share_of_its_oxygens_on_Si": 0.48, "share_of_its_oxygens_on_Hf": 0.52}}, "Si_O_Si_bridges": 41, "oxygens_on_one_Si": 14, "O_O_bonds": 0}, "structure_from_the_learned_potentials": {"cell_angstrom": [10.5, 10.5, 30.0], "elements": "O Si O O O Si Si Si Si O O Si O O O O Si O O O O O O Si O Si O O O O O Si O O O O Si O O Si O O Si O Si Si O O O Si Si Si Si O Si Si O Si O O O Si Si O O O O O O O O O O Hf O O O Hf Hf Hf O O O Hf O O O O Hf Hf Hf Hf O Hf Hf O O O O O Hf Hf O O O Hf Hf Hf O O O O O O O Hf O O O O O O O Hf O O Hf Hf Hf O O Hf O O O O Hf O O O O O O Hf O Ta O Y O Y Ta O Ta O O Ta O O O Y O O O O O O Y O", "tags": "100111011111110000011000110101110111101010111000010100011101000001110001222211122121211111112122112221212221222211121112211212122111221122112212111111111111111111111111", "positions_angstrom": [[3.112, 9.044, 13.952], [4.524, 10.298, 6.1], [1.972, 4.996, 6.646], [3.279, 0.068, 9.971], [4.231, 4.833, 11.344], [2.573, 1.153, 10.904], [3.104, 3.962, 7.217], [1.265, 5.266, 12.41], [5.684, 8.586, 11.482], [10.338, 9.865, 12.55], [0.183, 6.374, 12.647], [1.452, 1.6, 16.754], [3.022, 0.802, 12.434], [7.378, 3.398, 10.854], [4.598, 0.019, 7.738], [3.506, 0.895, 5.437], [0.924, 6.164, 7.112], [7.426, 4.479, 6.493], [9.435, 8.549, 8.81], [2.601, 6.163, 12.882], [7.243, 8.193, 11.59], [1.912, 10.171, 7.042], [0.801, 6.593, 8.681], [9.848, 1.529, 6.444], [0.732, 8.715, 10.518], [3.989, 4.95, 15.342], [3.828, 8.836, 5.876], [0.946, 3.978, 13.363], [4.62, 3.964, 6.549], [4.789, 5.634, 14.053], [6.998, 5.996, 10.237], [10.386, 7.575, 9.639], [3.237, 8.404, 8.395], [5.232, 9.813, 12.478], [0.594, 7.812, 15.185], [4.785, 7.32, 11.965], [3.928, 10.293, 13.308], [7.57, 10.186, 7.694], [9.174, 3.222, 14.597], [2.565, 8.672, 6.92], [0.987, 0.943, 10.738], [9.697, 3.078, 6.851], [0.214, 3.644, 14.772], [7.926, 5.793, 12.671], [7.935, 6.702, 11.367], [2.15, 1.126, 6.32], [9.974, 0.565, 7.758], [9.91, 5.659, 6.728], [6.497, 2.114, 7.081], [3.1, 4.221, 10.293], [7.138, 0.727, 6.51], [10.454, 10.201, 11.013], [8.919, 4.444, 7.199], [8.658, 4.427, 8.818], [4.135, 9.626, 9.023], [7.297, 4.49, 9.718], [5.317, 9.006, 9.947], [4.186, 5.957, 12.546], [6.092, 4.233, 8.696], [6.996, 0.159, 15.3], [2.488, 2.455, 7.216], [8.942, 10.105, 8.576], [6.124, 3.7, 7.152], [1.508, 7.546, 6.438], [8.492, 1.073, 5.665], [9.378, 6.799, 10.604], [9.112, 0.074, 10.141], [1.673, 4.76, 10.907], [3.309, 4.565, 8.682], [6.03, 0.002, 5.564], [0.724, 1.404, 5.588], [3.078, 2.613, 10.472], [3.734, 2.799, 22.745], [5.484, 3.915, 23.026], [0.237, 5.326, 22.544], [5.477, 5.286, 24.495], [2.008, 6.676, 20.769], [7.255, 5.522, 20.346], [5.469, 8.256, 19.203], [7.237, 1.332, 24.136], [7.234, 0.076, 22.554], [0.494, 1.566, 18.092], [1.983, 0.036, 24.508], [6.99, 0.206, 17.272], [7.231, 8.05, 22.737], [5.428, 9.704, 20.858], [1.972, 9.394, 20.922], [9.893, 10.489, 15.094], [8.802, 8.158, 18.862], [3.605, 0.263, 20.481], [0.315, 5.396, 20.387], [2.102, 2.936, 19.176], [3.722, 5.326, 22.545], [0.078, 9.296, 16.527], [8.987, 3.914, 23.029], [8.98, 5.289, 24.496], [1.173, 6.214, 18.503], [5.539, 4.173, 20.754], [8.989, 0.037, 24.506], [5.484, 0.037, 24.509], [5.481, 9.167, 23.036], [3.844, 5.605, 20.464], [3.731, 0.075, 22.552], [9.824, 7.354, 17.257], [0.236, 2.799, 22.747], [3.727, 6.577, 24.13], [1.984, 3.917, 23.033], [0.229, 0.103, 20.382], [0.236, 0.077, 22.548], [0.23, 8.051, 22.74], [5.488, 2.479, 24.556], [1.976, 7.73, 24.56], [0.334, 3.912, 19.022], [6.784, 1.685, 19.195], [7.001, 4.235, 18.674], [3.735, 1.33, 24.136], [3.874, 7.015, 18.924], [9.216, 6.639, 20.171], [6.248, 2.802, 14.36], [1.987, 2.479, 24.563], [5.482, 7.727, 24.558], [1.786, 0.061, 16.386], [3.477, 3.518, 14.671], [7.229, 6.58, 24.125], [8.759, 9.657, 17.337], [7.227, 5.325, 22.54], [2.106, 8.027, 19.244], [8.982, 9.167, 23.032], [0.236, 1.328, 24.136], [0.298, 4.885, 15.832], [3.788, 4.286, 18.855], [7.43, 0.358, 20.554], [7.238, 2.8, 22.742], [8.977, 7.729, 24.557], [9.172, 1.372, 20.271], [2.111, 4.138, 20.892], [1.98, 9.167, 23.033], [3.73, 8.05, 22.746], [1.824, 1.381, 20.432], [2.006, 8.166, 17.154], [1.981, 5.287, 24.506], [8.985, 2.48, 24.563], [8.99, 9.391, 20.868], [0.23, 6.581, 24.13], [8.899, 4.224, 20.853], [1.017, 6.454, 16.594], [4.228, 1.956, 19.656], [7.7, 3.665, 12.875], [7.187, 9.544, 19.113], [3.616, 9.3, 16.205], [5.383, 3.192, 18.614], [5.559, 6.773, 20.764], [4.846, 2.387, 15.363], [8.262, 1.825, 16.817], [7.098, 7.028, 18.802], [8.51, 1.208, 14.806], [4.264, 0.626, 14.724], [3.58, 9.547, 18.918], [0.898, 2.352, 15.456], [1.086, 8.232, 13.086], [8.199, 1.441, 13.054], [4.982, 4.208, 16.462], [5.527, 9.146, 17.24], [0.31, 9.19, 18.912], [2.768, 2.373, 17.287], [2.851, 5.906, 15.958], [8.936, 2.833, 18.638], [5.442, 1.809, 17.139]]}, "structure_after_r2SCAN": {"cell_angstrom": [10.5, 10.5, 30.0], "elements": "O Si O O O Si Si Si Si O O Si O O O O Si O O O O O O Si O Si O O O O O Si O O O O Si O O Si O O Si O Si Si O O O Si Si Si Si O Si Si O Si O O O Si Si O O O O O O O O O O Hf O O O Hf Hf Hf O O O Hf O O O O Hf Hf Hf Hf O Hf Hf O O O O O Hf Hf O O O Hf Hf Hf O O O O O O O Hf O O O O O O O Hf O O Hf Hf Hf O O Hf O O O O Hf O O O O O O Hf O Ta O Y O Y Ta O Ta O O Ta O O O Y O O O O O O Y O", "tags": "100111011111110000011000110101110111101010111000010100011101000001110001222211122121211111112122112221212221222211121112211212122111221122112212111111111111111111111111", "positions_angstrom": [[3.334, 9.116, 13.953], [4.524, 10.298, 6.1], [1.972, 4.996, 6.646], [3.284, 0.039, 10.01], [4.342, 4.86, 11.253], [2.629, 1.161, 10.939], [3.104, 3.962, 7.217], [1.467, 5.284, 12.439], [5.798, 8.658, 11.398], [10.333, 9.717, 12.499], [0.345, 6.342, 12.72], [1.897, 1.643, 16.765], [3.148, 0.855, 12.464], [7.37, 3.493, 10.903], [4.598, 0.019, 7.738], [3.506, 0.895, 5.437], [0.924, 6.164, 7.112], [7.426, 4.479, 6.493], [9.435, 8.549, 8.81], [2.794, 6.223, 12.824], [7.353, 8.269, 11.513], [1.912, 10.171, 7.042], [0.801, 6.593, 8.681], [9.848, 1.529, 6.444], [0.816, 8.765, 10.435], [4.365, 4.977, 15.217], [3.828, 8.836, 5.876], [1.303, 4.003, 13.442], [4.62, 3.964, 6.549], [5.056, 5.652, 13.882], [7.078, 6.066, 10.186], [10.434, 7.612, 9.622], [3.237, 8.404, 8.395], [5.386, 9.89, 12.4], [0.984, 7.798, 15.117], [4.9, 7.389, 11.869], [4.12, 10.366, 13.285], [7.57, 10.186, 7.694], [9.495, 3.345, 14.622], [2.565, 8.672, 6.92], [1.035, 0.952, 10.86], [9.697, 3.078, 6.851], [0.54, 3.715, 14.835], [7.99, 5.879, 12.644], [8.012, 6.766, 11.326], [2.15, 1.126, 6.32], [9.974, 0.565, 7.758], [9.91, 5.659, 6.728], [6.497, 2.114, 7.081], [3.172, 4.213, 10.277], [7.138, 0.727, 6.51], [10.487, 10.196, 11.003], [8.919, 4.444, 7.199], [8.658, 4.427, 8.818], [4.135, 9.626, 9.023], [7.299, 4.529, 9.71], [5.382, 9.049, 9.88], [4.365, 5.998, 12.427], [6.092, 4.233, 8.696], [7.546, 0.245, 15.151], [2.488, 2.455, 7.216], [8.942, 10.105, 8.576], [6.124, 3.7, 7.152], [1.508, 7.546, 6.438], [8.492, 1.073, 5.665], [9.493, 6.836, 10.652], [9.154, 0.087, 10.133], [1.769, 4.763, 10.929], [3.309, 4.565, 8.682], [6.03, 0.002, 5.564], [0.724, 1.404, 5.588], [3.143, 2.608, 10.474], [4.302, 2.918, 22.612], [6.052, 4.035, 22.893], [0.806, 5.445, 22.412], [6.046, 5.406, 24.362], [2.571, 6.81, 20.676], [7.815, 5.661, 20.215], [6.016, 8.378, 19.057], [7.805, 1.452, 24.003], [7.803, 0.196, 22.421], [1.041, 1.557, 18.178], [2.551, 0.156, 24.375], [7.514, 0.28, 17.101], [7.8, 8.169, 22.604], [5.966, 9.793, 20.728], [2.517, 9.515, 20.783], [10.451, 10.526, 14.95], [9.34, 8.308, 18.792], [4.156, 0.356, 20.348], [0.865, 5.505, 20.256], [2.696, 3.038, 19.115], [4.291, 5.446, 22.412], [0.565, 9.331, 16.402], [9.556, 4.034, 22.896], [9.549, 5.409, 24.363], [1.696, 6.318, 18.455], [6.103, 4.27, 20.627], [9.558, 0.156, 24.373], [6.053, 0.157, 24.376], [6.05, 9.287, 22.903], [4.378, 5.742, 20.334], [4.299, 0.194, 22.419], [10.324, 7.423, 17.244], [0.805, 2.919, 22.614], [4.296, 6.697, 23.997], [2.553, 4.036, 22.9], [0.804, 0.279, 20.187], [0.804, 0.197, 22.415], [0.799, 8.171, 22.607], [6.056, 2.599, 24.423], [2.545, 7.849, 24.427], [0.907, 3.985, 18.92], [7.318, 1.914, 19.216], [7.558, 4.4, 18.535], [4.304, 1.45, 24.003], [4.406, 7.156, 18.808], [9.769, 6.762, 20.078], [6.565, 2.791, 14.246], [2.555, 2.599, 24.43], [6.05, 7.847, 24.425], [2.233, 0.131, 16.352], [3.824, 3.528, 14.625], [7.798, 6.7, 23.992], [9.241, 9.676, 17.172], [7.795, 5.445, 22.408], [2.624, 8.142, 19.129], [9.551, 9.287, 22.899], [0.805, 1.448, 24.003], [0.641, 4.928, 15.905], [4.34, 4.401, 18.749], [7.99, 0.498, 20.44], [7.807, 2.92, 22.609], [9.546, 7.849, 24.424], [9.715, 1.506, 20.185], [2.678, 4.274, 20.777], [2.548, 9.287, 22.9], [4.298, 8.17, 22.613], [2.411, 1.515, 20.41], [2.481, 8.219, 17.036], [2.549, 5.407, 24.374], [9.554, 2.6, 24.43], [9.555, 9.527, 20.728], [0.798, 6.701, 23.997], [9.455, 4.342, 20.715], [1.46, 6.506, 16.532], [4.745, 2.065, 19.548], [8.003, 3.752, 12.842], [7.712, 9.72, 18.982], [4.079, 9.37, 16.143], [5.962, 3.316, 18.559], [6.104, 6.87, 20.635], [5.213, 2.436, 15.333], [8.818, 1.847, 16.772], [7.649, 7.174, 18.714], [9.083, 1.274, 14.696], [4.613, 0.669, 14.68], [4.079, 9.687, 18.748], [1.146, 2.404, 15.568], [1.264, 8.245, 12.994], [8.791, 1.587, 12.959], [5.422, 4.304, 16.305], [6.042, 9.224, 17.117], [0.842, 9.308, 18.775], [3.238, 2.441, 17.182], [3.237, 5.914, 15.872], [9.469, 2.969, 18.561], [5.986, 1.934, 17.081]]}, "run_times": ["melt and quench of 2 cells with the learned potential PET-MAD, 64 runs (168 atoms): 2,266 to 6,217 s each on 4 vCPUs (AMD EPYC, Intel Xeon).", "r²SCAN relaxation, 128 runs (168 atoms): 132 to 744 s each on 16 vCPUs (AMD EPYC, Intel Xeon).", "HSE06 single point, 4 runs (168 atoms): 416 to 631 s each on 16 vCPUs (AMD EPYC)."]}